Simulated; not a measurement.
{"material": "amorphous SiO₂/largely crystalline HfO₂ with an oxide layer of 50% Mo and 50% Zr", "family": "dipole layers between amorphous silica and largely crystalline hafnia", "design": {"dopant": "Zr", "codopant": "Mo", "share": 50}, "added_cations_1e14_per_cm2": {"Mo": 3.63, "Zr": 3.63}, "method": "Learned potentials made this structure. NEP89 quenched the two films, and PET-MAD relaxed them, and then, with every mass set to 25 u, melted the middle of the stack at 5000 K, held it at 3200 K for 4.5 ps, cooled it to 1400 K in 9 ps and then to 100 K, and relaxed it. r²SCAN at 500 eV (PAW, Γ point, dipole correction) then relaxed it for up to 12 steps, towards 0.12 eV/Å. Atoms tagged 0 stayed where the potentials put them, and those tagged 2 moved as one body. The undoped stacks' and crystalline oxides' values were calculated beforehand in the DFT code, with the same PAW files. A threshold shift is the vacuum step of a blank, which is the same stack with a layer of HfO₂, less this stack's.", "check_against_measurements": "This method missed its check: for six elements, differences between mean shifts were 0.32 V off, where 0.25 was allowed and predicting no change gives 0.44. That supports a large change's direction, and not its size. The other quantities are unchecked. No measured shift was compared for Mo. No measured shift was compared for Zr.", "limits": "There is no silicon channel, gate metal or fixed charge, and the layer was put at the interface by hand. The potentials have no explicit long-range electrostatics. PET-MAD's energies favour large dipoles more than r²SCAN's do, so it probably exaggerates differences between layers. The slab's free faces can set its gap. The melt's height is fixed by an assumed volume for each oxide, which the added thickness mostly repeats.", "note": "This is one small glass. Its step scatters from glass to glass by 0.6 to 1.2 V, depending on the layer, so only the mean of many is a prediction. A state's shares are as the DFT code divides it among the atoms, and another division would give other shares.", "zero_of_the_shifts": "The blank only adds HfO₂ to HfO₂, which should shift nothing, yet its vacuum step lies 0.26 ± 0.05 V from that of the stack with no layer, for an unknown cause. So the zero of these shifts is unsure by about that much, and those from the blank were mostly more negative than the measured ones. This layer's mean shift is negative from the blank and positive from the stack with no layer, so the calculation doesn't show which way it moves a threshold.", "threshold_shift_of_all_cells_V": {"mean": -0.153, "standard_error": 0.071, "cells": 123, "mean_from_the_stack_with_no_layer": 0.115}, "r2SCAN": {"vacuum_step_hafnia_less_silica_eV": -0.837, "slab_gap_eV": 2.373, "highest_filled_state_shares": {"O": 0.94, "Si": 0.0, "Hf": 0.05, "Zr": 0.01, "Mo": 0.0}, "lowest_empty_state_shares": {"O": 0.41, "Si": 0.02, "Hf": 0.0, "Zr": 0.01, "Mo": 0.56}, "threshold_shift_V": -0.129, "largest_force_left_eV_per_angstrom": 0.091, "dopants": {"Mo": {"effective_coordination_number": 4.0, "oxygen_bond_angstrom": 1.787, "share_of_its_oxygens_on_Si": 0.28, "share_of_its_oxygens_on_Hf": 0.28}, "Zr": {"effective_coordination_number": 5.31, "oxygen_bond_angstrom": 2.065, "share_of_its_oxygens_on_Si": 0.09, "share_of_its_oxygens_on_Hf": 0.64}}, "Si_O_Si_bridges": 44, "oxygens_on_one_Si": 8, "O_O_bonds": 0}, "HSE06_on_that_structure": {"vacuum_step_hafnia_less_silica_eV": -0.911, "slab_gap_eV": 3.426}, "structure_from_the_learned_potentials": {"cell_angstrom": [10.5, 10.5, 30.0], "elements": "O Si Si Si O O O Si O O O O O O O Si O O Si Si O O Si O O Si O O Si O Si O Si O Si O O O Si O O O O O Si Si O O O Si O O O O Si O O Si O O O O O Si O Si O Si Si Si O O O O Hf O O O Hf Hf O Hf O Hf Hf O O Hf O O O O Hf O O O O Hf Hf O O O Hf O O Hf O O O O Hf O Hf Hf O O Hf Hf Hf O O O O O O O O O Hf O O Hf Hf Hf Hf O O O O Hf O O O O Zr O O Zr Zr Mo O O O O Mo Zr O O O O O O Mo O O Mo O O O O O O", "tags": "0001010110010101001110110111000101111000000100001001010101111010110001011212121111122222121211121222222211212221121212112122121111212212112221111111111111111111111111111111", "positions_angstrom": [[7.743, 0.365, 5.546], [9.655, 6.299, 8.165], [7.18, 1.645, 6.421], [8.73, 5.962, 11.001], [1.966, 5.513, 5.748], [2.706, 3.933, 9.641], [10.245, 7.582, 7.38], [2.723, 9.615, 10.21], [3.432, 2.323, 11.72], [6.762, 8.245, 5.352], [7.498, 1.3, 7.999], [8.443, 7.881, 14.665], [8.402, 5.485, 7.514], [5.41, 8.955, 11.982], [0.429, 5.288, 8.087], [8.76, 8.305, 13.126], [3.124, 0.401, 6.773], [3.268, 7.054, 7.511], [9.392, 3.321, 14.227], [3.276, 3.809, 11.132], [7.215, 5.357, 10.786], [9.973, 4.476, 5.795], [5.628, 5.582, 10.884], [5.059, 6.468, 12.121], [5.882, 6.712, 7.339], [0.591, 3.947, 11.891], [9.682, 2.716, 15.715], [7.122, 9.955, 10.091], [1.796, 0.036, 7.643], [5.55, 1.588, 6.222], [4.544, 6.226, 8.097], [1.561, 0.011, 10.869], [3.195, 3.532, 8.189], [9.201, 6.718, 9.647], [4.292, 1.003, 11.784], [9.025, 0.027, 14.608], [9.693, 0.686, 10.973], [1.057, 1.199, 8.537], [6.973, 10.341, 8.548], [4.412, 6.795, 5.212], [4.245, 4.676, 7.715], [9.366, 8.758, 5.361], [4.045, 2.17, 8.298], [4.848, 4.203, 11.097], [7.913, 9.271, 5.941], [8.308, 4.665, 6.117], [7.144, 5.593, 5.314], [2.264, 9.379, 8.688], [5.914, 0.969, 11.923], [2.872, 6.86, 5.933], [5.365, 10.351, 8.19], [4.947, 6.389, 9.644], [7.734, 9.245, 7.59], [3.12, 8.179, 10.877], [6.051, 6.814, 5.727], [0.746, 2.664, 10.871], [7.751, 3.126, 6.091], [6.588, 10.007, 11.606], [8.546, 7.027, 12.184], [4.008, 0.079, 10.486], [0.289, 3.714, 13.457], [1.903, 3.441, 7.177], [9.878, 4.87, 11.309], [0.908, 4.65, 6.654], [2.114, 4.599, 11.943], [4.259, 7.836, 11.976], [0.64, 10.018, 6.672], [0.274, 8.526, 6.18], [4.538, 0.976, 7.34], [0.586, 1.169, 10.226], [1.712, 7.989, 5.542], [10.17, 9.042, 12.847], [6.308, 5.974, 15.338], [2.14, 5.803, 22.966], [9.956, 2.38, 20.566], [10.113, 2.308, 22.76], [3.112, 9.348, 19.207], [2.141, 9.304, 22.969], [4.661, 2.307, 20.671], [4.716, 5.856, 20.703], [6.05, 2.371, 19.071], [8.467, 5.967, 15.928], [0.647, 2.589, 19.001], [3.607, 9.302, 24.367], [6.271, 0.559, 23.265], [7.386, 2.311, 22.967], [4.858, 5.809, 22.782], [6.271, 7.557, 23.265], [0.518, 8.821, 19.093], [4.902, 0.556, 24.739], [3.384, 5.837, 15.727], [7.717, 4.059, 24.783], [9.92, 9.157, 20.578], [6.034, 4.06, 21.086], [0.764, 5.815, 18.972], [7.384, 9.309, 22.97], [2.407, 7.668, 17.442], [3.606, 2.302, 24.367], [8.863, 2.308, 24.347], [10.156, 7.558, 24.714], [7.715, 0.56, 24.782], [10.112, 5.807, 22.76], [3.606, 5.803, 24.364], [4.858, 9.308, 22.783], [0.724, 7.446, 21.178], [1.617, 5.902, 16.9], [2.458, 7.552, 24.783], [8.168, 9.592, 19.695], [2.459, 4.053, 24.782], [4.902, 7.554, 24.74], [1.027, 0.553, 23.248], [6.301, 5.916, 19.346], [2.053, 7.604, 19.53], [1.027, 4.052, 23.245], [3.555, 0.693, 21.014], [2.458, 0.552, 24.788], [7.119, 4.106, 19.064], [8.863, 5.806, 24.347], [9.989, 5.762, 20.631], [3.52, 4.047, 20.986], [10.157, 4.054, 24.715], [5.64, 9.374, 18.957], [10.154, 0.557, 24.715], [4.902, 4.056, 24.741], [6.023, 7.693, 21.092], [4.859, 2.309, 22.784], [6.112, 0.575, 21.027], [7.985, 7.683, 17.325], [4.506, 9.476, 20.76], [3.504, 7.609, 20.987], [2.141, 2.301, 22.969], [7.094, 7.793, 19.206], [1.026, 7.554, 23.245], [8.862, 9.307, 24.347], [6.997, 0.59, 18.993], [7.386, 5.808, 22.968], [0.807, 0.964, 13.374], [0.746, 4.039, 21.104], [7.717, 7.557, 24.782], [6.271, 4.058, 23.266], [10.112, 9.307, 22.76], [7.118, 0.116, 17.071], [0.129, 0.54, 21.014], [8.687, 1.824, 18.992], [10.203, 1.747, 17.326], [5.145, 7.368, 17.436], [3.915, 2.855, 15.619], [8.45, 9.451, 16.255], [2.166, 4.073, 19.474], [5.005, 5.826, 16.483], [4.142, 0.65, 17.183], [8.134, 4.774, 17.496], [3.704, 0.374, 13.21], [5.151, 9.264, 15.289], [3.712, 9.497, 14.381], [3.962, 9.13, 17.48], [7.774, 9.57, 12.591], [1.632, 1.479, 16.582], [3.467, 2.57, 18.898], [3.426, 7.988, 13.405], [5.331, 4.436, 17.473], [2.118, 4.016, 17.329], [3.19, 2.212, 17.004], [8.746, 4.172, 20.334], [9.907, 10.351, 17.172], [9.76, 0.48, 12.982], [10.447, 6.144, 16.009], [8.498, 4.636, 14.434], [3.294, 5.825, 19.176], [8.82, 2.154, 13.208], [2.559, 9.568, 15.64], [8.729, 7.229, 20.298]]}, "structure_after_r2SCAN": {"cell_angstrom": [10.5, 10.5, 30.0], "elements": "O Si Si Si O O O Si O O O O O O O Si O O Si Si O O Si O O Si O O Si O Si O Si O Si O O O Si O O O O O Si Si O O O Si O O O O Si O O Si O O O O O Si O Si O Si Si Si O O O O Hf O O O Hf Hf O Hf O Hf Hf O O Hf O O O O Hf O O O O Hf Hf O O O Hf O O Hf O O O O Hf O Hf Hf O O Hf Hf Hf O O O O O O O O O Hf O O Hf Hf Hf Hf O O O O Hf O O O O Zr O O Zr Zr Mo O O O O Mo Zr O O O O O O Mo O O Mo O O O O O O", "tags": "0001010110010101001110110111000101111000000100001001010101111010110001011212121111122222121211121222222211212221121212112122121111212212112221111111111111111111111111111111", "positions_angstrom": [[7.743, 0.365, 5.546], [9.655, 6.299, 8.165], [7.18, 1.645, 6.421], [8.748, 6.01, 11.02], [1.966, 5.513, 5.748], [2.713, 3.949, 9.632], [10.245, 7.582, 7.38], [2.696, 9.637, 10.218], [3.448, 2.361, 11.696], [6.762, 8.245, 5.352], [7.498, 1.3, 7.999], [8.561, 8.002, 14.668], [8.402, 5.485, 7.514], [5.382, 8.988, 11.985], [0.429, 5.288, 8.087], [8.811, 8.394, 13.113], [3.124, 0.401, 6.773], [3.268, 7.054, 7.511], [9.457, 3.424, 14.23], [3.294, 3.848, 11.119], [7.214, 5.45, 10.83], [9.973, 4.476, 5.795], [5.62, 5.637, 10.898], [5.016, 6.505, 12.131], [5.882, 6.712, 7.339], [0.619, 4.001, 11.88], [9.75, 2.794, 15.701], [7.12, 9.933, 10.085], [1.796, 0.036, 7.643], [5.55, 1.588, 6.222], [4.544, 6.226, 8.097], [1.531, 0.032, 10.864], [3.195, 3.532, 8.189], [9.208, 6.733, 9.642], [4.302, 1.037, 11.765], [9.054, 0.142, 14.573], [9.677, 0.775, 10.939], [1.057, 1.199, 8.537], [6.973, 10.341, 8.548], [4.412, 6.795, 5.212], [4.245, 4.676, 7.715], [9.366, 8.758, 5.361], [4.045, 2.17, 8.298], [4.866, 4.241, 11.08], [7.913, 9.271, 5.941], [8.308, 4.665, 6.117], [7.144, 5.593, 5.314], [2.264, 9.379, 8.688], [5.926, 0.994, 11.874], [2.872, 6.86, 5.933], [5.365, 10.351, 8.19], [4.942, 6.42, 9.64], [7.734, 9.245, 7.59], [3.082, 8.21, 10.907], [6.051, 6.814, 5.727], [0.767, 2.711, 10.863], [7.751, 3.126, 6.091], [6.58, 10.018, 11.6], [8.628, 7.09, 12.195], [3.979, 0.107, 10.479], [0.355, 3.796, 13.454], [1.903, 3.441, 7.177], [9.877, 4.894, 11.307], [0.908, 4.65, 6.654], [2.138, 4.661, 11.91], [4.218, 7.877, 12.012], [0.64, 10.018, 6.672], [0.274, 8.526, 6.18], [4.538, 0.976, 7.34], [0.586, 1.214, 10.22], [1.712, 7.989, 5.542], [10.185, 9.169, 12.785], [6.445, 6.152, 15.336], [2.251, 6.023, 22.974], [10.105, 2.588, 20.556], [10.224, 2.528, 22.767], [3.262, 9.549, 19.199], [2.252, 9.523, 22.976], [4.791, 2.51, 20.673], [4.832, 6.066, 20.707], [6.195, 2.57, 19.075], [8.597, 6.115, 15.937], [0.799, 2.773, 18.998], [3.718, 9.522, 24.374], [6.382, 0.779, 23.272], [7.497, 2.53, 22.975], [4.97, 6.028, 22.79], [6.382, 7.777, 23.272], [0.667, 9.082, 19.124], [5.013, 0.776, 24.747], [3.522, 6.04, 15.71], [7.828, 4.279, 24.791], [10.043, 9.368, 20.594], [6.164, 4.269, 21.093], [0.9, 6.029, 18.966], [7.495, 9.528, 22.977], [2.542, 7.864, 17.451], [3.718, 2.522, 24.374], [8.974, 2.527, 24.355], [10.267, 7.777, 24.722], [7.826, 0.78, 24.79], [10.223, 6.026, 22.767], [3.716, 6.022, 24.372], [4.969, 9.528, 22.791], [0.848, 7.653, 21.179], [1.753, 6.102, 16.896], [2.57, 7.772, 24.79], [8.296, 9.794, 19.702], [2.57, 4.272, 24.79], [5.013, 7.774, 24.747], [1.138, 0.772, 23.255], [6.439, 6.121, 19.371], [2.178, 7.828, 19.533], [1.138, 4.272, 23.252], [3.684, 0.902, 21.002], [2.569, 0.772, 24.795], [7.246, 4.309, 19.088], [8.974, 6.026, 24.354], [10.128, 5.97, 20.64], [3.649, 4.25, 20.987], [10.268, 4.274, 24.723], [5.776, 9.581, 18.951], [10.265, 0.777, 24.722], [5.013, 4.276, 24.748], [6.153, 7.918, 21.091], [4.97, 2.529, 22.791], [6.236, 0.782, 21.023], [8.127, 7.84, 17.333], [4.642, 9.686, 20.761], [3.626, 7.818, 20.994], [2.252, 2.521, 22.976], [7.228, 7.994, 19.218], [1.137, 7.773, 23.252], [8.973, 9.526, 24.355], [7.13, 0.782, 18.983], [7.496, 6.028, 22.975], [0.833, 1.079, 13.349], [0.882, 4.257, 21.1], [7.828, 7.777, 24.789], [6.382, 4.278, 23.273], [10.223, 9.527, 22.767], [7.266, 0.277, 17.068], [0.248, 0.754, 21.031], [8.84, 1.994, 19.009], [10.341, 1.895, 17.326], [5.283, 7.566, 17.431], [4.096, 3.082, 15.642], [8.58, 9.594, 16.258], [2.304, 4.278, 19.47], [5.14, 6.024, 16.484], [4.263, 0.849, 17.171], [8.277, 4.943, 17.51], [3.74, 0.445, 13.209], [5.227, 9.355, 15.264], [3.765, 9.571, 14.385], [4.096, 9.33, 17.474], [7.75, 9.592, 12.6], [1.763, 1.732, 16.529], [3.608, 2.775, 18.889], [3.404, 8.049, 13.443], [5.458, 4.654, 17.502], [2.272, 4.231, 17.336], [3.328, 2.423, 16.996], [8.886, 4.38, 20.332], [10.073, 10.507, 17.123], [9.784, 0.6, 12.961], [10.583, 6.285, 15.99], [8.601, 4.76, 14.458], [3.436, 6.031, 19.184], [8.861, 2.28, 13.195], [2.644, 9.724, 15.665], [8.87, 7.43, 20.285]]}, "run_times": ["melt and quench of 2 cells with the learned potential PET-MAD, 64 runs (172 atoms): 2,144 to 6,633 s each on 4 vCPUs (AMD EPYC, Intel Xeon).", "r²SCAN relaxation, 127 runs (172 atoms): 118 to 975 s each on 16 vCPUs (AMD EPYC, Intel Xeon).", "HSE06 single point, 4 runs (172 atoms): 532 to 841 s each on 16 vCPUs (AMD EPYC)."]}